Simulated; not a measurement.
{"formula": "Rb2Li2PuTe4", "space_group": "C2/m", "property": "magnetic ordering temperature, exchange couplings and magnons", "method": {"name": "r²SCAN linear response, with a classical Monte Carlo", "program": "The DFT code and UppASD 6.0.2", "known_error": "Our tests had too few crystals with such spins to give its error."}, "notes": ["These values belong to the calculated collinear order, which may well not be the real one, and another order would have others.", "The spins are turned slightly, with all the electrons free to relax, and the energy is mapped on E = −Σ J e·e over pairs of unit vectors, so a positive J favours parallel spins.", "The response is on a k-mesh of 60 points, with 192 empty bands and a smearing of 0.05 eV.", "The Curie–Weiss temperature is much rougher than an ordering temperature, and can have the wrong sign where couplings compete.", "With the same couplings, quantum spins S would have mean-field and Curie–Weiss temperatures (S + 1)/S times as large as these classical ones.", "The remaining notes are on the crystal's structure and ground state.", "A partly filled 5f shell has several states in r²SCAN, and a calculation can end in one that is up to 0.1 eV per atom above the lowest, with another gap and another ranking of the magnetic orders.", "With spin–orbit coupling a gap in r²SCAN+rVV10 is usually too narrow, so it needn't be nearer the real one than the gap without.", "r²SCAN+rVV10 can choose the wrong magnetic order, or give one to a crystal that really has none."], "caution": "Some of these results are doubtful; see the notes after them.", "values": {"neel_temperature_K": null}, "structure": {"cell": {"a": 16.521, "b": 4.577, "c": 8.399, "beta": 109.71}, "sites": [["Rb", "4i", 0.1362, 0, 0.5652], ["Li", "4i", 0.3189, 0, 0.0134], ["Pu", "2a", 0, 0, 0], ["Te", "4i", 0.1952, 0, 0.1771], ["Te", "4i", 0.4854, 0, 0.2367]], "relaxed_in": "r²SCAN+rVV10", "starting_structure": "a calculated one from the Alexandria database"}, "ground_state": {"method": "r²SCAN+rVV10", "program": "dft", "energy_above_hull_meV_per_atom": 12, "magnetic_order": "antiferromagnetic"}, "notes_on_the_results": {"notes": ["Because of the f moments of Pu, none of the figures below is given as a value.", "In this calculation it is an insulator, with a gap of 0.46 eV. That is judged on a k-mesh, between whose points so narrow a gap may close. Its spins are Pu 4.10 μB, with what they induce around them. Spin–orbit coupling is left out, and the functional describes the f moments of Pu badly, so what follows may be far from the truth.", "The chief couplings in meV, each with the first atom's number of such neighbours and how their spins lie: Pu–Pu +0.07 (2 at 4.58 Å, opposed), −2.22 (2 at 8.40 Å, opposed), −0.59 (2 at 8.57 Å, opposed), −0.22 (2 at 8.57 Å, parallel), −1.62 (2 at 9.15 Å, parallel), −0.19 (2 at 9.56 Å, parallel), −0.10 (2 at 9.56 Å, parallel), +0.07 (2 at 10.74 Å, parallel), +0.03 (2 at 10.74 Å, opposed).", "All of one atom's couplings add up to: Pu +1.68 meV. In such a sum each counts as positive where it favours this order. The model fades them out between 7 and 14 Å, and each sum is of the faded ones, though the chief couplings are given whole. Pairs that the crystal's symmetry relates have different couplings in this order, which no Heisenberg model on a rigid lattice would give. The couplings are therefore averaged, and then add up to: Pu +0.97 meV. In the model, parallel spins lie 4.6 meV per spin above this order, with the structure held.", "Cooled in UppASD, the model ends in a spiral or canted state, 3.4 meV per spin below this order. That gain is 87.4% of the cooled state's energy. In that state the Pu–Pu pairs at 8.57 Å that are parallel in this order have a mean cosine of −0.71, and the Pu–Pu pairs at 9.15 Å that are parallel in this order have a mean cosine of −1.00. That is for the averaged couplings. With those that were calculated, a small turn lowers this order's energy markedly, so a canted state or another order may lie lower.", "In a classical Monte Carlo (UppASD) the cooled state orders at 20 K, against 28 K in mean field. That state isn't the collinear order that was calculated. Couplings from small turns may not hold so far from the calculated order, so they suggest only that turning some spins would lower it. The order's stiffness depends on distant couplings, which fade out of the model between 7 and 14 Å, so the Monte Carlo's figure is rough. The Curie–Weiss temperature is −32 K for these classical spins.", "In our tests this response put near neighbours' couplings up to about 4 meV too far in favour of the order that it started from. With couplings as weak as these, that can decide whether the order is stable, and raise its temperature and its magnons' energies and speeds.", "The remaining notes are on the crystal's structure and ground state.", "The ground state's moments on plutonium are the spins alone, without the orbital moments that spin–orbit coupling brings. The real moments on plutonium, and their order, may be quite different, or they may vanish.", "In r²SCAN+rVV10, a gap as narrow as this crystal's is often half the real one, or less."]}, "run_times": {"this_property": ["r²SCAN single point (18 atoms, 36 k-points, spin-polarised, light settings): 42 s on 16 vCPUs (Intel Xeon).", "r²SCAN single point with exchange couplings (18 atoms, 60 k-points, spin-polarised): 14 min on 32 vCPUs (Intel Xeon).", "UppASD, classical Heisenberg Monte Carlo temperature scan with the model's ground state (2 spins and 36 couplings per cell, supercells of some thousands of spins): 22 s on 16 vCPUs (AMD EPYC).", "Together these used 7.7 vCPU-hours."]}}